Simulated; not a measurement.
{"formula": "Ti5Re24", "space_group": "I-43m", "property": "Bader charges", "method": {"name": "r²SCAN, with Bader's analysis of the density", "program": "our DFT code", "known_error": "In our tests on over 100 crystals, our DFT code's and VASP's mean charges of an element differed by 0.01 e in the median, and by about 0.3 e at most, in perchlorates, where our DFT code's match a calculation with all the electrons."}, "notes": ["Sites are numbered by element in the order of the structure's list, and are given only where an element's atoms differ by 0.05 e or more.", "A Bader charge is not an oxidation state: in a salt it's usually smaller, and in an alloy it also counts how the atoms share the space.", "Our own script averages the atoms' charges, and gives any maximum of the density on a bond between two like atoms of a non-metal or metalloid to those atoms.", "Electrons between the atoms, as in an electride, count as an atom's unless the density has a maximum there.", "The values leave out spin–orbit coupling."], "values": {"mean_charges_e": {"Ti": 1.5, "Re": -0.31}, "charges_of_unlike_sites_e": {"Re1": -0.38, "Re2": -0.24}, "mean_basin_volumes_Å3": {"Ti": 9.5, "Re": 16.4}}, "structure": {"cell": {"a": 9.596}, "sites": [["Ti", "2a", 0, 0, 0], ["Ti", "8c", 0.1839, 0.1839, 0.1839], ["Re", "24g", 0.0913, 0.0913, 0.7157], ["Re", "24g", 0.1408, 0.1408, 0.4589]], "relaxed_in": "r²SCAN", "starting_structure": "a measured one from the Crystallography Open Database"}, "ground_state": {"method": "r²SCAN", "program": "our DFT code", "energy_above_hull_meV_per_atom": 0, "magnetic_order": "none"}, "run_times": {"this_property": ["Our DFT code, r²SCAN single point with Bader charges (29 atoms, 6×6×6 k-mesh): 44 s on 16 vCPUs (AMD EPYC)."]}}